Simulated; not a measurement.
{"formula": "Ti2Nb3Mo4", "space_group": "P-3m1", "property": "Bader charges", "method": {"name": "r²SCAN, with Bader's analysis of the density", "program": "our DFT code", "known_error": "In our tests on over 100 crystals, our DFT code's and VASP's mean charges of an element differed by 0.01 e in the median, and by about 0.3 e at most, in perchlorates, where our DFT code's match a calculation with all the electrons."}, "notes": ["Sites are numbered by element in the order of the structure's list, and are given only where an element's atoms differ by 0.05 e or more.", "A Bader charge is not an oxidation state: in a salt it's usually smaller, and in an alloy it also counts how the atoms share the space.", "Our own script averages the atoms' charges, and gives any maximum of the density on a bond between two like atoms of a non-metal or metalloid to those atoms.", "Electrons between the atoms, as in an electride, count as an atom's unless the density has a maximum there."], "values": {"mean_charges_e": {"Ti": 1.15, "Nb": 0.3, "Mo": -0.8}, "charges_of_unlike_sites_e": {"Nb1": 0.42, "Nb2": 0.24}, "mean_basin_volumes_Å3": {"Ti": 10.5, "Nb": 16.3, "Mo": 19.5}}, "structure": {"cell": {"a": 4.557, "c": 8.233}, "sites": [["Ti", "2d", "1/3", "2/3", 0.2161], ["Nb", "1a", 0, 0, 0], ["Nb", "2d", "1/3", "2/3", 0.5695], ["Mo", "2c", 0, 0, 0.3368], ["Mo", "2d", "1/3", "2/3", 0.8907]], "relaxed_in": "r²SCAN", "starting_structure": "a calculated one from the Alexandria database"}, "ground_state": {"method": "r²SCAN", "program": "our DFT code", "energy_above_hull_meV_per_atom": 22, "magnetic_order": "none"}, "run_times": {"this_property": ["Our DFT code, r²SCAN single point with Bader charges (9 atoms, 726 k-points): 35 s on 4 vCPUs (AMD EPYC)."]}}